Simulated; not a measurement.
{"formula": "Sc2Pd3Ga", "space_group": "P-3m1", "property": "relaxed structure and formation energy", "method": {"name": "r²SCAN", "program": "dft", "known_error": "On alloys and other crystals with few anions or none in our tests, it missed measured formation enthalpies by 0.05 eV per atom and volumes by 1.5% on average. Its competing phases and elements may have used any of our builds. Put on one zero, their energies agreed within 0.13 meV per atom in nine of ten, but about one magnetic run in fifty ended in another state."}, "notes": ["A learned potential took the relaxation's first steps, and DFT finished it. No distortion of lower symmetry was looked for, except any that an order of spins or orbitals brings, so the crystal may be unstable against one.", "The hull is built from a list of measured and predicted phases of these elements, in the same method. Most of those were relaxed by a learned potential and then loosely by DFT, which in a few left the potential's cell as it was.", "In our tests the cohesive energies of 22 transition metals missed by 0.4 eV per atom on average, and a compound carries its elements' errors in proportion.", "The states at the Fermi level are averaged over about 0.1 eV.", "A label such as Sc1 counts that element's sites, in the structure's order.", "The formation energy is relative to hcp Sc (ferromagnetic in r²SCAN, unlike the real metal; the moments lower that metal by about 40 meV per Sc atom), fcc Pd (ferromagnetic in r²SCAN, unlike the real metal; the moments lower that metal by about 10 meV per Pd atom) and α-Ga.", "Our list of phases has no other structure of this formula, so none was compared."], "values": {"formation_energy_eV_per_atom": -0.877, "energy_above_hull_meV_per_atom": 24, "cohesive_energy_eV_per_atom": 4.74, "band_gap_eV": 0.0, "states_at_fermi_level_per_eV_per_atom": 0.54, "unenhanced_sommerfeld_coefficient_mJ_per_K2_per_mol_of_atoms": 1.28, "density_g_per_cm3": 7.99, "volume_Å3_per_atom": 16.58, "magnetic_order": "none", "dimensions_of_bonding": 3, "is_polar": false, "nearest_neighbours_Å": {"Pd–Ga": 2.68, "Sc–Pd": 2.72}, "neighbours": {"Sc1": "8 Pd (6 at 2.80 and 2 at 2.82 Å) and 6 Sc at 3.30 Å", "Sc2": "8 Pd (2 at 2.74 and 6 at 2.76 Å) and 6 Ga at 3.21 Å", "Sc3": "8 Pd at 2.72 to 2.96 Å, 3 Ga at 3.13 Å and 3 Sc at 3.30 Å", "Pd1": "5 Sc (1 at 2.74, 3 at 2.75 and 1 at 2.82 Å), 3 Ga at 2.77 Å and 6 Pd (3 at 3.21 and 3 at 3.24 Å)", "Pd2": "4 Ga (1 at 2.68 and 3 at 2.81 Å), 4 Sc (1 at 2.72 and 3 at 2.76 Å) and 6 Pd (3 at 3.11 and 3 at 3.24 Å)", "Pd3": "1 Ga at 2.74 Å, 7 Sc (3 at 2.80, 3 at 2.82 and 1 at 2.96 Å) and 6 Pd (3 at 3.21 and 3 at 3.26 Å)", "Ga": "8 Pd at 2.68 to 2.81 Å and 6 Sc (3 at 3.13 and 3 at 3.21 Å)"}, "lowest_mixture_of_other_formulas": [{"formula": "ScPdGa", "space_group": "Pnma", "share_of_atoms": 0.429, "formation_energy_eV_per_atom": -0.892, "structure_is_from": "the Materials Project"}, {"formula": "Sc3Pd5", "space_group": "Cmcm", "share_of_atoms": 0.381, "formation_energy_eV_per_atom": -0.917, "structure_is_from": "OQMD"}, {"formula": "Sc2Pd5Ga", "space_group": "Pbam", "share_of_atoms": 0.191, "formation_energy_eV_per_atom": -0.89, "structure_is_from": "Alexandria"}], "energy_above_that_mixture_meV_per_atom": 24}, "structure": {"cell": {"a": 4.548, "c": 11.104}, "sites": [["Sc", "1a", 0, 0, 0], ["Sc", "1b", 0, 0, 0.5], ["Sc", "2d", "1/3", "2/3", 0.1796], ["Pd", "2c", 0, 0, 0.2536], ["Pd", "2d", "1/3", "2/3", 0.4249], ["Pd", "2d", "1/3", "2/3", 0.9132], ["Ga", "2d", "1/3", "2/3", 0.6663]], "relaxed_in": "r²SCAN", "before_relaxation": {"source": "a calculated one from the Alexandria database", "space_group": "P-3m1", "cell": {"a": 4.584, "c": 11.171}, "sites": [["Sc", "1a", 0, 0, 0], ["Sc", "1b", 0, 0, 0.5], ["Sc", "2d", "1/3", "2/3", 0.1791], ["Pd", "2c", 0, 0, 0.2531], ["Pd", "2d", "1/3", "2/3", 0.4253], ["Pd", "2d", "1/3", "2/3", 0.9156], ["Ga", "2d", "1/3", "2/3", 0.6669]]}}, "notes_on_the_results": {"notes": ["The relaxed crystal is itself among the listed phases, one from Alexandria.", "No lower state came from starting with parallel or opposed spins."]}, "run_times": {"relaxation_and_ground_state": ["The learned potential PET-MAD, first guess at the structure, which DFT may not use (12 atoms): 12 s on 4 vCPUs (AMD EPYC).", "r²SCAN single point, 10 runs (12 atoms): from 10 s to 76 s (both of those: 243 k-points, spin-polarised, light settings) on 4 vCPUs, summing to 4.0 min.", "r²SCAN single point (24 atoms, 128 k-points, spin-polarised, light settings): 3 s on one H100 GPU.", "r²SCAN single point (24 atoms, 128 k-points, spin-polarised, light settings): 19 s on 16 vCPUs (AMD EPYC).", "r²SCAN relaxation (12 atoms, 243 k-points, 4 steps): 42 s on 4 vCPUs (Intel Xeon Platinum 8175M).", "r²SCAN single point with band energies (12 atoms, 243 k-points, bands at 139 k-points): 15 s on 16 vCPUs (AMD EPYC).", "Together these used 28 vCPU-minutes and 3 s of an H100."]}}